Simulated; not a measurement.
{"formula": "Li4NH", "space_group": "I4_1/a", "property": "effective masses", "method": {"name": "r²SCAN without spin–orbit coupling or phonons, as the bare bands' conductivity masses, averaged over each edge's carriers at 300 K", "program": "The DFT code and BoltzTraP2 26.3.1", "known_error": "We have no test on bands as narrow as its holes', whose masses depend strongly on the functional, and whose real carriers often hop as small polarons, while in our tests the electrons' masses of 12 semiconductors were 8% off HSE06's."}, "notes": ["A carrier's mass is the harmonic mean over directions.", "The distance to the next band is the least at one k-point, among the states within 0.1 eV of the edge.", "Coordinates of k are in the reciprocal axes of the conventional cell.", "The remaining notes are on the crystal's structure and ground state.", "The gap in r²SCAN is typically 20 to 30% too narrow, by our tests."], "structure": {"origin_choice": 2, "cell": {"a": 4.831, "c": 9.832}, "sites": [["Li", "16f", 0.1922, 0.0441, 0.2824], ["N", "4a", 0, 0.25, 0.125], ["H", "4b", 0, 0.25, 0.625]], "relaxed_in": "r²SCAN", "starting_structure": "a measured one from the Crystallography Open Database"}, "values": {"electron_mass_mₑ": 0.53, "electron_masses_by_direction_mₑ": {"in the ab plane": 0.57, "along c": 0.46}, "electron_density_of_states_mass_mₑ": 0.52, "effective_density_of_conduction_states_at_300_K_per_cm3": 9.4e+18, "conduction_bottom_at": "Γ", "distance_to_the_next_conduction_band_eV": 1.79, "hole_mass_mₑ": 3.1, "hole_masses_by_direction_mₑ": {"in the ab plane": 3.9, "along c": 2.2}, "hole_density_of_states_mass_mₑ": 10, "effective_density_of_valence_states_at_300_K_per_cm3": 8.2e+20, "valence_top_at": "near k = (0.37, 0.42, 0.44)", "distance_to_the_next_valence_band_eV": 0.0}, "ground_state": {"method": "r²SCAN", "program": "dft", "energy_above_hull_meV_per_atom": 0, "magnetic_order": "none"}, "run_times": {"this_property": ["r²SCAN single point with band energies, 3 runs (12 atoms, 75 k-points): from 4 s (bands at 32 k-points) to 7 s (bands at 67 k-points) on 4 vCPUs (AMD EPYC), summing to 16 s.", "r²SCAN single point with band energies, 4 runs (12 atoms, 75 k-points): from 5 s (bands at 291 k-points) to 6 s (bands at 320 k-points) on 16 vCPUs, summing to 21 s.", "BoltzTraP2, band interpolation and Boltzmann transport (12 atoms, 4 bands, 606 irreducible k-points): 30 s on 4 vCPUs (AMD EPYC).", "Together these used 8.7 vCPU-minutes."]}}